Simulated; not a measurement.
{"formula": "Ca3(BO3)2", "space_group": "R-3c", "property": "point defect", "of": {"defect": "N on O's site"}, "method": {"name": "r²SCAN supercell at one k-point, searched from several starting structures in PBEsol, relaxed in VASP, given its energies by single points in our DFT code, corrected for its size, and set against HSE06's band edges", "program": "VASP 6.6.1 for the supercells' structures, with our DFT code for their energies, our DFT code for the band edges and the permittivity, and pydefect 0.10.1 for the correction", "known_error": "Twenty-four acceptors' levels were 0.26 eV from measured ones on average, and mostly too deep; formation energies were 0.5 eV off for Schottky and Frenkel pairs, nearly all in halides, and a like calculation of neutral oxygen vacancies was 0.8 eV off. All those tests but the oxygen vacancies' had VASP's energies for the supercells, and not our DFT code's. The cells weren't relaxed again in our DFT code, which would usually change the energies only slightly. A capture's relaxation and emission peak are more sensitive to that."}, "notes": ["Charges from +3 to −1 were calculated, in a supercell of 88 atoms whose images lie 10.7 Å apart. There, at one mean-value k-point, away from Γ, VASP relaxed 14 defect structures with PBEsol, and then, with r²SCAN, the best at each charge that the defect held. A relaxation stops, often at its first step in the second functional, once it is predicted to gain under 4 meV more in the first or 8 meV in the second, and that gain is counted. One that runs out of steps may have up to 50 meV left. The size correction (after Kumagai and Oba) uses a static permittivity of 9.1 to 12.4 by axis.", "The remaining notes are on the crystal's structure and ground state.", "The gap in r²SCAN is typically 20 to 30% too narrow, by our tests."], "caution": "The crystal's structure or ground state is in some doubt; see the notes after the results.", "structure": {"cell": {"a": 8.624, "c": 11.773}, "sites": [["Ca", "18e", 0.3586, 0, 0.25], ["B", "12c", 0, 0, 0.1174], ["O", "36f", 0.0129, 0.1663, 0.385]], "relaxed_in": "r²SCAN", "starting_structure": "a measured one from the Crystallography Open Database"}, "values": {"host_band_gap_eV": 6.75, "stable_charges": [2, 1, 0, -1], "transition_levels": [{"charges": "+2/+1", "above_valence_band_eV": 0.48, "below_conduction_band_eV": 6.28}, {"charges": "+1/0", "above_valence_band_eV": null, "below_conduction_band_eV": null}, {"charges": "0/-1", "above_valence_band_eV": 2.78, "below_conduction_band_eV": 3.97}], "formation_energy_with_fermi_level_at_valence_band_top_eV": {"+2": null, "+1": null, "0": 2.47, "-1": 5.25}, "formation_energy_with_fermi_level_in_mid_gap_eV": 1.88, "growth_for_these_energies": {"favours_the_defect": "most", "chemical_potentials_from_elements_at_0_K_eV": {"N": -1.03, "O": -3.95}, "in_equilibrium_with": ["N₂ gas at 1000 K and 1 bar", "solid CaO from the Materials Project", "solid BN from the Materials Project"]}, "unpaired_electrons": {"+2": null, "+1": null, "0": 1, "-1": 0}, "capture_of_a_carrier": {"charge_before": 0, "captures": "electron", "zero_phonon_line_eV": 3.97, "relaxation_energy_eV": 1.16, "mean_phonon_energy_meV": 84, "huang_rhys_factor": 13.8, "classical_barrier_to_nonradiative_capture_eV": 1.7, "emission_peak_if_radiative_eV": 2.81, "emission_width_at_300_K_eV": 0.76}}, "ground_state": {"method": "r²SCAN", "program": "our DFT code", "energy_above_hull_meV_per_atom": 0, "magnetic_order": "none"}, "notes_on_the_results": {"notes": ["Aligned by the mean electrostatic potential, HSE06's valence-band top lies 0.81 eV below r²SCAN's, and its conduction-band bottom 0.28 eV above r²SCAN's, whose gap is 5.66 eV with the supercell's settings. Unless it is said below, a deep level stays put while those edges move, so its depth changes by that edge's shift.", "The formation energies and levels are from single points in our DFT code with r²SCAN, at the same k-point, on the structures that VASP relaxed: the perfect cell's and the defect's at charges of +2, +1, 0 and −1. The elements' energies are our DFT code's too, as the chemical potentials are. The structures, the spins, the orbitals that decide which states count and the relaxation that follows a capture are VASP's. So are r²SCAN's own gap and band edges above, and the energy by which the perfect crystal traps a carrier, which therefore compares only roughly with the energies here.", "At a charge of −1, it has 1 B at 1.40 Å, where O had 1 B at 1.38 Å. At a charge of 0, with one unpaired electron and 73% of the atoms' spin on one N, it has 1 B at 1.43 Å, where O had 1 B at 1.38 Å. At a charge of +1, it has 1 B at 1.40 Å, where O had 1 B at 1.38 Å, and one O atom has moved 0.8 Å towards the defect's site. At a charge of +2, with one unpaired electron and 57% of the atoms' spin on one N, it has 1 B at 1.43 Å and 1 O at 1.49 Å, where O had 1 B at 1.38 Å, and lies 0.4 Å off the site, and one O atom has moved 0.8 Å towards the defect's site.", "At a charge of 0 the defect can capture an electron from the conduction-band bottom, which frees 3.97 eV. The atoms then move, by 2.1 amu^½ Å in mass-weighted distance, and give 1.16 eV to phonons, so the emission peaks at 2.81 eV. Of that relaxation, 0.45 eV is the correction for the cell's size, mostly for the ions' polarisation beyond it. The motion and its forces are only those within the cell. By the forces that set off that motion, the phonons' mean energy is 84 meV, and so the Huang–Rhys factor is 14. That makes the band 0.74 eV wide at half its height in the cold, and 0.76 eV at 300 K. The two states' parabolas cross 1.7 eV up, which is the classical barrier to capture without light. Any error in HSE06's gap passes into these energies. Stiff modes rule the phonons' mean energy, so the Huang–Rhys factor is a lower bound. The electron is taken from its band's edge, though by this method it first traps itself in this crystal, by perhaps 0.93 eV, which would lower the zero-phonon line by as much. In our tests in GaN, this method's emission peaks were 0.15 to 0.9 eV too low.", "N₂ and O₂ are taken as no richer than at 1000 K and 1 bar, and all else is at 0 K. With the Fermi level less than 1.50 eV below the conduction-band bottom its energy is below zero, so it would form until it had pushed the Fermi level back.", "The level (+2/+1) lies inside r²SCAN's own valence band, and would leave the gap if it moved with that edge to HSE06's. The level (+1/0) lies inside r²SCAN's own valence band, and would leave the gap if it moved with that edge to HSE06's. By this method, the last hole at a charge of +2 and +1 is bound hardly more deeply, if at all, than one that traps itself in the perfect crystal, which gains 0.70 eV with its self-interaction avoided. So it may belong or pass to the host, and those charges may not be stable. Only the nearest neighbours are listed, so longer bonds may be left out. HSE06 often makes so wide a gap too narrow, by a few tenths of an eV or, in the widest, by over 2 eV, so levels may lie further from one edge or both than is given, and one just inside the true gap may be missed. The edges' error also passes into the formation energies of charged states, and of those with a shallow or localised carrier.", "With two or more holes, this defect may have a lower structure than the search found, since the atoms around it can then bond or move in more ways than were tried. So the values that this is likeliest to change aren't given, and the others are for the structures that were found.", "The remaining notes are on the crystal's structure and ground state.", "Learned potentials relaxed some other structures of this formula and put them higher, and DFT didn't calculate them, so one may still be lower."]}, "run_times": {"this_property": ["Our DFT code, r²SCAN single point, 6 runs: from 4 s (22 atoms, 50 k-points) to 59 s (88 atoms, 1 k-point, spin-polarised) on 4 vCPUs, summing to 3.5 min.", "Our DFT code, HSE06 single point with band energies (22 atoms, 3×3×3 k-mesh, bands at 1 k-point): 49 s on 16 vCPUs (AMD EPYC).", "Our DFT code, r²SCAN single point with band energies (22 atoms, 108 k-points, bands at 4 k-points): 10 s on 4 vCPUs (AMD EPYC).", "Our DFT code, r²SCAN DFPT Γ-point phonons, permittivity and Born charges with their ground state (22 atoms, 50 k-points, further k-points of its own for the field's response): 35 s on 16 vCPUs (AMD EPYC).", "pydefect, finite-size charge corrections, 16 runs: 2 to 3 s each on 4 vCPUs, summing to 37 s.", "Its runs, timed or not, include those on the perfect crystal, and any on an element, but not those behind its hull of competing phases."]}}